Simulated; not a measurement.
{"formula": "SrLaSe2F", "space_group": "P4/nmm", "property": "relaxed structure and formation energy", "method": {"name": "r²SCAN+rVV10", "program": "dft"}, "notes": ["A learned potential took the relaxation's first steps, and DFT finished it. No distortion of lower symmetry was looked for, except any that an order of spins or orbitals brings, so the crystal may be unstable against one.", "The hull is built from a list of measured and predicted phases of these elements, in the same method. Most of those were relaxed by a learned potential and then loosely by DFT, which in a few left the potential's cell as it was.", "A label such as Se1 counts that element's sites, in the structure's order.", "Our list of phases has no other structure of this formula, so none was compared."], "caution": "Some of these results are doubtful; see the notes after them.", "values": {"formation_energy_eV_per_atom": -2.85, "energy_above_hull_meV_per_atom": 133, "cohesive_energy_eV_per_atom": 5.34, "band_gap_eV": 0.4, "gap_is_direct": true, "least_direct_gap_eV": 0.4, "density_g_per_cm3": 5.1, "volume_Å3_per_atom": 26.26, "magnetic_order": "none", "dimensions_of_bonding": 3, "is_polar": false, "nearest_neighbours_Å": {"Sr–F": 2.5, "La–Se": 2.73}, "neighbours": {"Sr": "4 F at 2.50 Å and 4 Se at 3.30 Å [1 more Se at 4.01 Å]", "La": "6 Se (1 at 2.73, 4 at 3.04 and 1 at 3.25 Å) [LaSe₆ octahedron, uneven bonds, angles 80 to 100°]", "Se1": "5 La (4 at 3.04 and 1 at 3.25 Å)", "Se2": "1 La at 2.73 Å and 4 Sr at 3.30 Å", "F": "4 Sr at 2.50 Å"}, "shortest_distances_of_other_pairs_Å": {"Sr–Sr": 4.0}, "lowest_mixture_of_other_formulas": [{"formula": "LaSeF", "space_group": "P6_3/mmc", "share_of_atoms": 0.6, "formation_energy_eV_per_atom": -3.38, "structure_is_from": "the Materials Project"}, {"formula": "SrSe", "space_group": "Fm-3m", "share_of_atoms": 0.4, "formation_energy_eV_per_atom": -2.388, "structure_is_from": "the Materials Project"}], "energy_above_that_mixture_meV_per_atom": 133}, "structure": {"origin_choice": 2, "cell": {"a": 4.239, "c": 14.615}, "sites": [["Sr", "2c", 0.25, 0.25, 0.0904], ["La", "2c", 0.25, 0.25, 0.6293], ["Se", "2c", 0.25, 0.25, 0.4068], ["Se", "2c", 0.25, 0.25, 0.8158], ["F", "2a", 0.75, 0.25, 0]], "relaxed_in": "r²SCAN+rVV10", "before_relaxation": {"source": "a calculated one from the Alexandria database", "space_group": "P4/nmm", "origin_choice": 2, "cell": {"a": 4.265, "c": 14.884}, "sites": [["Sr", "2c", 0.25, 0.25, 0.092], ["La", "2c", 0.25, 0.25, 0.6277], ["Se", "2c", 0.25, 0.25, 0.408], ["Se", "2c", 0.25, 0.25, 0.8118], ["F", "2a", 0.75, 0.25, 0]]}}, "notes_on_the_results": {"notes": ["With a gap as narrow as this crystal's, r²SCAN+rVV10 can put the wrong valley lowest, as it does in Ge.", "In a separate calculation of its elastic constants at 0 K, a strain lowered the structure's energy, so it came out mechanically unstable. These values are for it undistorted.", "Through its 4 Se and 4 F, Sr shares faces with 4 Sr, edges with 4 Sr, and corners with 4 Sr and 4 La. Through its 6 Se, La shares edges with 8 La, and corners with 4 Sr and 4 La (La–Se–La 160°).", "The formation energy is relative to fcc Sr (ferromagnetic in r²SCAN+rVV10, unlike the real metal; the moments lower that metal by about 8 meV per Sr atom), double hcp La, trigonal Se and F₂ molecules.", "No moments survive from a start with parallel spins.", "The band gap is direct, at Z. The conduction bands are as low at Γ, to within 0.01 eV.", "In r²SCAN+rVV10, a gap as narrow as this crystal's is often half the real one, or less."], "on_the_method": {"known_error": "On compounds with a large volume per atom in our tests, it missed measured formation enthalpies by 0.06 eV per atom and volumes by 1.7% on average. Its competing phases and elements may have used any of our builds. Put on one zero, their energies agreed within 0.13 meV per atom in nine of ten, but about one magnetic run in fifty ended in another state."}}, "run_times": {"relaxation_and_ground_state": ["The learned potential PET-MAD, first guess at the structure, which DFT may not use (10 atoms): 16 s on 4 vCPUs (AMD EPYC).", "r²SCAN+rVV10 single point, 3 runs (10 atoms): from 10 s (32 k-points, spin-polarised) to 18 s (243 k-points) on 4 vCPUs (AMD EPYC), summing to 45 s.", "r²SCAN+rVV10 relaxation (10 atoms, 64 k-points, 6 steps): 19 s on 4 vCPUs (AMD EPYC).", "r²SCAN+rVV10 single point with band energies (10 atoms, 128 k-points, bands at 79 k-points): 11 s on 16 vCPUs (AMD EPYC).", "r²SCAN+rVV10 single point with band energies (10 atoms, 128 k-points, bands at 13 k-points): 18 s on 4 vCPUs (AMD EPYC).", "Together these used 9.5 vCPU-minutes."]}}